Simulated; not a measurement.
{"step": "CH3NCH* + O* → CH3NC* + OH*", "face": "Mo(321)", "about": "Part of a network of reactions for the thermal atomic layer deposition of Mo on itself. The slab was cut from the crystal at rev-vdW-DF2's lattice (a = 3.149 Å), and is 8.2 Å thick, with its lowest 45% of atoms held. It has narrow (110) terraces, between close-packed steps. In rev-vdW-DF2's tests of this slab with Cl, CO and an adatom, a finer k-mesh than the energies' moved an energy of adsorption by up to 0.02 eV (0.9%), a wider cell (where the site was the same) by 0.010 eV (0.5%), and more held layers by 0.007 eV (0.4%), where the percentages are of those energies' mean size.", "method": "Plane-wave PAW DFT in our DFT code. rev-vdW-DF2 made the structures and vibrations, from starts that learned potentials proposed, and r²SCAN+rVV10, optB88-vdW and RPBE are single points on those structures. optB88-vdW is close kin to rev-vdW-DF2, so their agreement shows little, and RPBE has no dispersion, so it binds large fragments too weakly. A star marks what is adsorbed. Each fragment is alone in its cell on a clean face, where a film that grows is crowded and rough. Energies are electronic, with no zero-point energy unless they say so. The slab is Mo66, with its lowest 30 atoms held, in a cell of 1.11 nm² by 25 Å, with a dipole correction. Its k-mesh is 2×2 shifted for structures and 3×3 for energies, which are extrapolated from a Gaussian smearing of 0.2 eV. Each energy had a search for lower electronic states. rev-vdW-DF2's also tested for a magnet, and the other methods have spin only where it found one. Wavenumbers are with the slab held still, so by the reduced mass the stretch of a bond to one of its atoms is too low, by up to about half where that atom is much the lighter. Reactants and products are each at their lowest found, and apart, from runs that aren't among those timed here. Atoms count as bonded within 1.22 times the sum of their covalent radii plus 0.1 Å, and hollows of different stacking aren't told apart.", "search": "The learned potential PET-MAD began 18 scans and 40 guesses with the bonds half made, and refined the lowest, which it also tried at 24 other places. Another learned potential climbed from 32 copies of the lowest tops. DFT tried 3 of the lowest paths, and a lower one may exist. Moves between sites and conformers are taken to be faster than the step. One calculator jumped between all these structures, which is the likely cause of any warning on its trajectory's energy.", "known_errors": ["Against 15 barriers of small molecules on Ru, Rh, Ir and NiAl, derived from measurements (three are those of functionals that match molecular beams, one of them RPBE), the mean absolute error was 0.41 eV (46% of the mean size) in rev-vdW-DF2, 0.50 (55%) in r²SCAN+rVV10, 0.35 (39%) in optB88-vdW and 0.16 (18%) in RPBE. On average rev-vdW-DF2 put the 7 from the gas 0.56 eV (77%) too low, the 5 splittings on the surface 0.29 eV (31%) too low and the 3 recombinations 0.28 eV (22%) too high. In rev-vdW-DF2, 29 differences between them of over 0.2 eV (0.87 on average) were 58% off, and 86% had the right sign. So rev-vdW-DF2 missed our pass mark (0.2 eV and 25%, with differences under 50% off and 85% right in sign). RPBE met it. Trends between faces are barely tested. No measured case had a halogen, a precursor or a large ligand, or was on Mo or a silicide.", "A random 162 steps were searched again on PET-MAD alone, about three times as hard and from another seed. In rev-vdW-DF2 its top was over 0.1 eV lower (about 14% of a typical barrier) in 24, and that much higher in 11. Only 10 of the lower ones were converged saddles that lead to the products, and those were at most 0.5 eV lower.", "As a test of the program alone, VASP made r²SCAN+rVV10 single points on the same structures for 1099 steps of smaller fragments without spin. Its barriers differed from our DFT code's by a mean 0.004 eV (0.6% of their mean size), and by at most 0.03."], "outcome": "The top is a saddle that was converged on DFT's forces, with a negative curvature along its mode. DFT relaxations from its two sides gave the structures before and after it. Those could stop at 0.05 eV/Å, so either may be a shelf and no true minimum.", "top_above_the_reactants_eV": {"rev-vdW-DF2": 1.35, "r²SCAN+rVV10": 1.49, "optB88-vdW": 1.38, "RPBE": 1.38, "range": "0.14 eV, 10% of their mean size (0.14 eV without RPBE)"}, "reaction_energy_eV": {"rev-vdW-DF2": 0.35, "r²SCAN+rVV10": 0.39, "optB88-vdW": 0.34, "RPBE": 0.23, "range": "0.16 eV, 49% of their mean size (0.05 eV without RPBE)", "signs": "agree"}, "rates": {"about": "By transition-state theory, at kT/h over the highest in free energy of the top and the two sides, with no tunnelling, diffusion or count of equivalent paths. Where two fragments meet, a constant is per site, and is to be multiplied by both coverages. The adsorbate's atoms vibrate harmonically on a rigid slab, with imaginary modes and those under 50 cm⁻¹ raised to that, which understates the entropy of what is loosely bound.", "°C": [200, 300, 400], "forward": {"rev-vdW-DF2_zero_point_change_to_the_top_eV": -0.13, "rev-vdW-DF2_prefactor_over_the_top_at_300_°C_per_s": "7.1e+12", "log10_rate_constant_per_s": {"rev-vdW-DF2": [-0.1, 2.2, 3.8], "r²SCAN+rVV10": [-1.6, 0.9, 2.7], "optB88-vdW": [-0.5, 1.9, 3.6], "RPBE": [-0.5, 1.9, 3.5], "range": [1.5, 1.3, 1.1], "range_without_RPBE": [1.5, 1.3, 1.1]}}, "backward": {"rev-vdW-DF2_zero_point_change_to_the_top_eV": -0.11, "rev-vdW-DF2_prefactor_over_the_top_at_300_°C_per_s": "2.3e+12", "log10_rate_constant_per_s": {"rev-vdW-DF2": [2.9, 4.5, 5.7], "r²SCAN+rVV10": [1.8, 3.7, 4.9], "optB88-vdW": [2.5, 4.2, 5.4], "RPBE": [1.3, 3.2, 4.6], "range": [1.6, 1.3, 1.1], "range_without_RPBE": [1.1, 0.8, 0.8]}}}, "in_rev-vdW-DF2": {"apart": {"CH3NCH*": "C to 3 Mo; N to 3 Mo", "O*": "O to 3 Mo", "CH3NC*": "C to 4 Mo; N to 2 Mo", "OH*": "O to 2 Mo"}, "along_the_path": {"before": {"eV_against_the_top_on_the_structures_mesh": -0.84, "parting_C1–H2_Å": 1.1, "forming_H2–O8_Å": 2.25, "bonded": "C to 3 Mo; N to 3 Mo; O to 2 Mo"}, "top": {"eV_against_the_top_on_the_structures_mesh": 0.0, "parting_C1–H2_Å": 1.46, "forming_H2–O8_Å": 1.19, "bonded": "C to 3 Mo; N to 2 Mo; O to 2 Mo"}, "after": {"eV_against_the_top_on_the_structures_mesh": -0.32, "parting_C1–H2_Å": 2.81, "forming_H2–O8_Å": 0.97, "bonded": "C to 3 Mo; N to 2 Mo; O to 2 Mo"}}, "at_the_top": {"bonds_to_the_slab_Å": {"C1–Mo(s)": [2.1, 2.25, 2.3], "N3–Mo(s)": [2.18, 2.2], "O8–Mo(s)": [2.03, 2.07]}, "own_bonds_Å": {"C1–N3": 1.36, "N3–C4": 1.46, "C4–H5": 1.1, "C4–H6": 1.1, "C4–H7": 1.1, "H2–O8": 1.19}, "bader_charge_e": -1.8, "bader_charges_e": {"C1": -0.34, "H2": 0.45, "N3": -1.22, "C4": 0.33, "H5": 0.0, "H6": 0.03, "H7": 0.03, "O8": -1.1}, "work_function_eV": {"clean": 4.45, "with_it": 4.23}, "d_band_centre_of_the_bonded_atoms_when_clean_eV": -0.19, "largest_move_of_a_slab_atom_Å": 0.13, "wavenumbers_cm-1": "1324i 114 135 164 232 284 297 327 334 434 522 618 930 1076 1088 1111 1242 1276 1394 1418 1431 2919 2997 3001", "structure_Å": "C1 0.00 0.00 0.38; H2 -0.83 -0.92 1.15; N3 0.82 0.89 1.00; C4 0.97 0.96 2.45; H5 1.68 1.76 2.71; H6 1.35 0.00 2.83; H7 0.00 1.19 2.92; O8 -1.61 -1.76 1.43; Mo(s) -0.99 -0.41 -1.42; Mo(s) -0.03 2.06 -0.64; Mo(s) 1.98 0.07 -0.67; Mo(s) -0.99 -3.19 0.07; Mo(s) -3.05 -1.28 0.09"}}, "run_times": ["a search for a fragment's poses with the learned potential PET-MAD (73 atoms): 370 s on 16 vCPUs (AMD EPYC).", "a search for a step's saddles with the learned potential PET-MAD (74 atoms): 248 s on 16 vCPUs (AMD EPYC).", "rev-vdW-DF2 search for a saddle and its ends in our DFT code, with the learned potential PET-MAD choosing the steps, 2 runs (74 atoms): 1,202 to 1,331 s each on 16 vCPUs (Intel Xeon).", "rev-vdW-DF2 relaxation of a slab in our DFT code (66 atoms): 29 s on 16 vCPUs (AMD EPYC).", "rev-vdW-DF2 single point on a slab in our DFT code, with a search for lower electronic states, 3 runs (66 to 74 atoms): 16 to 458 s each on 16 vCPUs (AMD EPYC).", "r²SCAN+rVV10 single point on a slab in our DFT code, with a search for lower electronic states, 2 runs (66 to 74 atoms): 117 to 165 s each on 16 vCPUs (AMD EPYC).", "optB88-vdW single point on a slab in our DFT code, with a search for lower electronic states, 2 runs (66 to 74 atoms): 36 to 91 s each on 16 vCPUs (AMD EPYC).", "RPBE single point on a slab in our DFT code, with a search for lower electronic states, 2 runs (66 to 74 atoms): 34 to 41 s each on 16 vCPUs (AMD EPYC).", "searches for saddles and their ends with a learned potential, and not DFT (74 atoms): 24 s on one shared H100.", "rev-vdW-DF2 force constants of an adsorbate by finite differences in our DFT code, 2 runs (74 atoms): 378 to 504 s each on 16 vCPUs (AMD EPYC)."]}